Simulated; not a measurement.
{"formula": "Ag6Zn2Ga", "space_group": "C2/c", "property": "plasma frequency and Fermi velocity", "method": {"name": "r²SCAN", "program": "The DFT code and BoltzTraP2 26.3.1", "known_error": "In our tests on 28 metals, its plasma frequencies missed the measured ones by 13% in the median and were mostly too high, most of all in the magnets Fe and FeSn, at 1.7 and 2.6 times the measured."}, "notes": ["BoltzTraP2 interpolated the bands from 4400 irreducible k-points. The sums over the Fermi surface are at 300 K, without spin–orbit coupling. The plasma frequency is Drude's, unscreened. All electrons are taken to have one mean free path λ, which isn't calculated. Correlations that make electrons heavier are left out."], "structure": {"cell": {"a": 13.049, "b": 9.473, "c": 4.852, "beta": 97.24}, "sites": [["Ag", "8f", 0.0581, 0.1228, 0.0219], ["Ag", "8f", 0.111, 0.3725, 0.3144], ["Ag", "8f", 0.2236, 0.3742, 0.8549], ["Zn", "8f", 0.1685, 0.1228, 0.5832], ["Ga", "4e", 0, 0.6283, 0.25]], "relaxed_in": "r²SCAN", "starting_structure": "a calculated one from the Alexandria database"}, "values": {"plasma_frequency_eV": 6.74, "rms_fermi_velocity_1e5_m_per_s": 10.5, "resistivity_times_mean_free_path_1e-16_ohm_m2": 12.1, "lowest_plasma_frequency_eV": 6.56, "highest_plasma_frequency_eV": 7.07, "resistivity_times_mean_free_path_along_best_axis_1e-16_ohm_m2": 10.8, "resistivity_times_mean_free_path_along_worst_axis_1e-16_ohm_m2": 13.0}, "ground_state": {"method": "r²SCAN", "program": "dft", "energy_above_hull_meV_per_atom": 55, "magnetic_order": "none"}, "notes_on_the_results": {"notes": ["The plasma frequency is 7.07 eV at 2° from c, 6.60 at 2° from the normal to the bc plane and 6.56 along b, with a root mean square of 6.74. On their own k-mesh, these sums have 0.26 states per eV and atom at the Fermi level.", "The resistivity times λ is 10.8 × 10⁻¹⁶ Ω m² at 3° from c, 12.7 along b and 13.0 at 3° from the normal to the bc plane, with a harmonic mean of 12.1."]}, "run_times": {"this_property": ["r²SCAN single point with band energies, 18 runs (18 atoms, 168 k-points): from 28 s (bands at 88 k-points) to 98 s (bands at 550 k-points) on 16 vCPUs (Intel Xeon), summing to 23 min.", "BoltzTraP2, band interpolation and Boltzmann transport, 4 runs (18 atoms, 8 bands): from 11 s (88 irreducible k-points) to 17 s (1,481 irreducible k-points) on 4 vCPUs (AMD EPYC), summing to 56 s.", "BoltzTraP2, band interpolation and Boltzmann transport (18 atoms, 8 bands, 4,400 irreducible k-points): 44 s on 32 vCPUs (AMD EPYC).", "Together these used 6.5 vCPU-hours."]}}